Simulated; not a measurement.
{"formula": "Sm3FeGaS7", "space_group": "P6_3", "property": "relaxed structure and formation energy", "method": {"name": "r²SCAN", "program": "our DFT code", "known_error": "On compounds of trivalent lanthanides with 4f in the core in our tests, it missed measured volumes by 1.5% and five formation enthalpies by 0.1 eV per atom on average. Its competing phases and elements may have used one too. Put on one zero, their energies agreed within 0.13 meV per atom in nine of ten, but about one magnetic run in fifty ended in another state."}, "notes": ["A learned potential took the relaxation's first steps, and DFT finished it. No distortion of lower symmetry was looked for, except any that an order of spins or orbitals brings, so the crystal may be unstable against one.", "The hull is built from a list of measured and predicted phases of these elements, in the same method. Most of those were relaxed by a learned potential and then loosely by DFT, which in a few left the potential's cell as it was.", "A label such as S1 counts that element's sites, in the structure's order.", "Our list of phases has no other structure of this formula, so none was compared.", "Sm is calculated as trivalent, with its 4f electrons held in the core, so their moment and levels are left out. Its PAW file is pslibrary's, regenerated with an added f projector that was set by agreement with VASP.", "Holding 4f in the core leaves false steps in formation energy from one lanthanide to the next. The energy above the hull mostly cancels these steps. A frozen 4f shell overstates the lanthanides' contraction. In our r²SCAN tests against measured cells, insulators' volumes were typically 2% too large with Pr or Nd and 1 to 2% too small with Dy to Tm, against 0.5% too large with Y, La or Lu. Sm's empty 4f level may really lie below the conduction band, and narrow the gap.", "r²SCAN can choose the wrong magnetic order, or give one to a crystal that really has none."], "caution": "Some of these results are doubtful; see the notes after them.", "structure": {"cell": {"a": 9.796, "c": 6.172}, "sites": [["Sm", "6c", 0.1539, 0.3767, 0], ["Fe", "2a", 0, 0, 0.1801], ["Ga", "2b", "1/3", "2/3", 0.5766], ["S", "2b", "1/3", "2/3", 0.2131], ["S", "6c", 0.091, 0.5696, 0.7285], ["S", "6c", 0.0993, 0.2348, 0.4204]], "relaxed_in": "r²SCAN", "before_relaxation": {"source": "a measured one from the Crystallography Open Database", "space_group": "P6_3", "cell": {"a": 9.788, "c": 6.099}, "sites": [["Sm", "6c", 0.1513, 0.3763, 0], ["Fe", "2a", 0, 0, 0.1912], ["Ga", "2b", "1/3", "2/3", 0.5762], ["S", "2b", "1/3", "2/3", 0.2103], ["S", "6c", 0.0902, 0.5701, 0.7297], ["S", "6c", 0.099, 0.2383, 0.4314]]}}, "values": {"formation_energy_eV_per_atom": -1.775, "energy_above_hull_meV_per_atom": 3, "band_gap_eV": 0.73, "gap_is_direct": false, "least_direct_gap_eV": 0.92, "density_g_per_cm3": 5.19, "volume_Å3_per_atom": 21.37, "magnetic_order_without_4f_moments": "antiferromagnetic", "kind_of_order_is_decided_in_this_method": true, "net_moment_without_4f_moments_μB_per_formula_unit": 0.0, "dimensions_of_bonding": 3, "is_polar": true, "nearest_neighbours_Å": {"Ga–S": 2.24, "Fe–S": 2.49, "Sm–S": 2.81}, "neighbours": {"Sm": "7 S at 2.81 to 3.05 Å [1 more S at 3.78 Å]", "Fe": "6 S (3 at 2.49 and 3 at 2.56 Å) [FeS₆ octahedron, angles 85 to 93°]", "Ga": "4 S (1 at 2.24 and 3 at 2.27 Å) [GaS₄ tetrahedron, angles 104 to 114°]", "S1": "1 Ga at 2.24 Å and 3 Sm at 2.81 Å", "S2": "1 Ga at 2.27 Å and 3 Sm (1 at 2.82, 1 at 2.88 and 1 at 3.05 Å)", "S3": "2 Fe at 2.49 and 2.56 Å (75° apart) and 3 Sm (1 at 2.82, 1 at 2.86 and 1 at 2.88 Å)"}, "shortest_distances_of_other_pairs_Å": {"Fe–Fe": 3.09, "Sm–Fe": 3.4, "Sm–Ga": 3.6}, "lowest_mixture_of_other_formulas": [{"formula": "Sm3GaS6", "space_group": "Cmc2_1", "share_of_atoms": 0.833, "formation_energy_eV_per_atom": -2.023, "structure_is_by_analogy": true}, {"formula": "FeS", "space_group": "P4/nmm", "share_of_atoms": 0.167, "formation_energy_eV_per_atom": -0.55, "structure_is_from": "the Materials Project"}], "energy_above_that_mixture_meV_per_atom": 3}, "measured": ["Measured at an unlisted temperature: a = 9.788 Å and c = 6.099 Å (Yin et al., Journal of Solid State Chemistry, 2013; COD 1562645). The relaxed volume is 1.4% larger. In the measured cell, the relaxed fractional coordinates put every atom within 0.06 Å of its measured place.", "Measured: volume 21.08 Å³/atom (293 K, diffraction)."], "notes_on_the_results": {"notes": ["Through its 7 S, Sm shares a face with 1 Fe, edges with 4 Sm, 1 Fe and 1 Ga, and corners with 6 Sm, 1 Fe and 2 Ga. Through its 6 S, Fe shares faces with 3 Sm and 2 Fe, edges with 3 Sm, and corners with 3 Sm. Through its 4 S, Ga shares edges with 3 Sm, and corners with 6 Sm.", "The formation energy is relative to rhombohedral Sm, ferromagnetic bcc Fe, α-Ga and orthorhombic S₈.", "The relaxed crystal is itself among the listed phases, one from the Materials Project, and the Materials Project or the COD lists a sample in its space group.", "A distortion to a lower symmetry strains the crystal by up to 0.5% and shifts atoms by up to 0.04 Å, which is averaged out in the structure that is given. Before that averaging, Fe has 6 S at 2.47 to 2.57 Å.", "The band gap is indirect, from M to L. The least direct gap lies at M.", "Without a U, the gap in r²SCAN of a compound with moments on an open d shell can be several times too narrow."]}, "run_times": {"relaxation_and_ground_state": ["The learned potential PET-OMat, first guess at the structure, which DFT may not use (24 atoms): 9 s on 4 vCPUs (Intel Xeon).", "Our DFT code, r²SCAN single point (24 atoms, 36 k-points, spin-polarised): 93 s on 4 vCPUs (AMD EPYC).", "Our DFT code, r²SCAN single point, 8 runs (spin-polarised): from 21 s (24 atoms, 45 k-points, light settings) to 3.6 min (48 atoms, 56 k-points, light settings) on 16 vCPUs (AMD EPYC), summing to 11 min.", "Our DFT code, r²SCAN relaxation (24 atoms, 96 k-points, spin-polarised, 8 steps): 6.7 min on 16 vCPUs (AMD EPYC).", "Our DFT code, r²SCAN single point, 18 runs: from 11 s (24 atoms, 112 k-points, light settings) to 7.5 min (48 atoms, 64 k-points, spin-polarised, light settings) on 16 vCPUs (AMD EPYC), summing to 23 min.", "Our DFT code, r²SCAN relaxation, 6 runs: from 30 s (24 atoms, 96 k-points, 6 steps) to 12 min (48 atoms, 24 k-points, spin-polarised, 17 steps) on 16 vCPUs (AMD EPYC), summing to 23 min.", "Our DFT code, r²SCAN single point with band energies, 2 runs (24 atoms, 80 k-points, spin-polarised): 1.9 min (bands at 45 k-points) and 2.9 min (bands at 155 k-points) on 16 vCPUs (AMD EPYC).", "Together these used 18 vCPU-hours."]}}